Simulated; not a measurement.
{"formula": "BaCuAsS4", "space_group": "I-4", "property": "piezoelectric response", "method": {"name": "r²SCAN+rVV10, from the Berry phases and stresses of strained cells, the Born charges and the vibrations at Γ, at 0 K, with the response to a field in r²SCAN", "program": "dft", "known_error": "In our tests of r²SCAN on three crystals like wurtzite, d₃₃ was 2 to 20% from the measured one, and a soft crystal's coefficients, or those whose electrons' and atoms' parts largely cancel, can be much further off."}, "notes": ["The coefficients are the independent ones of one domain, in Voigt's notation, with x along a and y in the plane of a and b. e is for a held strain, and d for a free crystal. Both change sign in the inverted crystal.", "The remaining notes are on the crystal's structure and ground state.", "r²SCAN+rVV10 puts Cu's and Ag's filled d levels too high, so such a compound's gap is typically 0.6 to 1.1 eV too narrow, and can close."], "structure": {"cell": {"a": 6.86, "c": 7.837}, "sites": [["Ba", "2a", 0, 0, 0], ["Cu", "2b", 0, 0, 0.5], ["As", "2c", 0, 0.5, 0.25], ["S", "8g", 0.1514, 0.2479, 0.3664]], "relaxed_in": "r²SCAN+rVV10", "starting_structure": "a calculated one from the Alexandria database"}, "values": {"largest_longitudinal_e_C_per_m2": 0.22, "largest_longitudinal_d_pC_per_N": 7.3, "largest_shear_d_pC_per_N": 15.4, "size_of_hydrostatic_d_pC_per_N": 0.0, "largest_longitudinal_g_mV_m_per_N": 74.7, "largest_thickness_coupling_k2_percent": 0.9, "largest_shear_thickness_coupling_k2_percent": 2.8, "largest_clamped_film_e31f_C_per_m2": 0.3, "largest_harvesting_figure_GPa": 0.94, "e_C_per_m2": {"e14": -0.05, "e15": -0.16, "e31": -0.12, "e36": -0.25}, "d_pC_per_N": {"d14": -3.6, "d15": -12.6, "d31": -2.9, "d36": -14.3}, "elastic_constants_GPa": {"C11": 60.1, "C12": 19.9, "C13": 27.7, "C33": 34.9, "C44": 12.9, "C66": 17.1, "C16": 0.3}}, "ground_state": {"method": "r²SCAN+rVV10", "program": "dft", "energy_above_hull_meV_per_atom": 115, "magnetic_order": "none"}, "notes_on_the_results": {"notes": ["The longitudinal e is largest in size along (x, y, z) = (−0.26, 0.77, 0.58), at +0.22 C/m². Of that, −0.37 comes from the electrons with the atoms held, and +0.59 from the atoms' shifts.", "A plate's most nearly longitudinal thickness vibration has a coupling k² of up to 0.9%, with the plate's normal along (x, y, z) = (−0.26, 0.71, 0.66). Along it, the static permittivity with the cell held is 10.4, and the stiffness against stretching is 52 GPa. A shear thickness vibration's k² is up to 2.8%, with the normal along (x, y, z) = (0.23, 0.60, 0.76). Its motion is along (x, y, z) = (0.93, −0.38, 0.05), with an e of 0.20 C/m² in size and a stiffness at zero field of 15.4 GPa. The static permittivity along that normal is 10.1.", "In a film that its substrate holds in the plane, the transverse coefficient e₃₁,f, which is the charge on its faces for a stretch in the plane, is up to 0.30 C/m² in size, with the film's normal along (x, y, z) = (0.73, 0.33, 0.60). With that normal, e₃₁,f is +0.30 C/m² for a stretch along (x, y, z) = (0.64, −0.62, −0.44), against +0.10 for one across that. Of the +0.30, −0.44 comes from the electrons with the atoms held, and +0.74 from the atoms' shifts. The harvesting figure e₃₁,f²/ε is up to 0.94 GPa, with the normal along c, where e₃₁,f is 0.27 C/m² in size and the film's relative permittivity is 9.0.", "In size, the largest longitudinal d is 7.3 pC/N, along (x, y, z) = (−0.24, 0.78, 0.58). The largest voltage coefficient g of a plate with electrodes on its faces, which is d over the free crystal's permittivity, both along its normal, is 74.7 mV m/N, along (x, y, z) = (−0.24, 0.76, 0.60). The largest shear coefficient of any cut is 15.4 pC/N in size, with the field along c, and the shear in the plane normal to the field. The crystal isn't polar, so an equal pressure on all sides gives no polarisation."]}, "run_times": {"this_property": ["r²SCAN+rVV10 finite-difference Γ-point phonons with their ground state (7 atoms, 5×5×5 k-mesh): 82 s on 16 vCPUs (Intel Xeon).", "r²SCAN DFPT permittivity and Born charges with their ground state (7 atoms, 5×5×5 k-mesh, further k-points of its own for the field's response): 11 s on 16 vCPUs (AMD EPYC).", "r²SCAN+rVV10 single point with Berry-phase polarisation, 3 runs (7 atoms, 6×6×6 k-mesh): 15 to 23 s each on 4 vCPUs (Intel Xeon), summing to 61 s.", "r²SCAN+rVV10 single point with Berry-phase polarisation, 2 runs (7 atoms, 6×6×6 k-mesh): 21 s each on 16 vCPUs (Intel Xeon).", "Together these used 40 vCPU-minutes."]}}